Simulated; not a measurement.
{"series": "Guests making the same hops into vacancies of amorphous Ni₅₅W₄₅, in which only the guest changes", "guest": "Rh", "host": "amorphous Ni₅₅W₄₅", "what": "One Rh atom on a site of Ni or W, hopping into a vacancy of that site's element beside it. A real glass needn't diffuse by vacancies, which can close up, above all when it's warm.", "method": "Plane-wave PAW DFT in our DFT code, in neutral cells at the host's own lattice, with a Gaussian smearing of 0.1 eV and no vibrational terms. r²SCAN relaxed the atoms to about 0.025 eV/Å, and ran climbing-image elastic bands to 0.06, at the one k-point (¼, ¼, ¼) and without the program's default test that a top has only one unstable direction. Its energies are single points with a search for lower electronic states, on a shifted 2×2×2 mesh, with a smooth cutoff centred on 510 eV, and are extrapolated to no smearing. PBEsol and RPBE have the same structures, scaled to the host's volume in that functional, with no relaxation or search of their own, so a very low barrier can come out negative. They start from r²SCAN's state, or for a foreign guest from V to Ni afresh, with a moment on it.", "search": "The learned potential PET-MAD-S 1.6 tried 24 random vacancies, each with up to three of its nearest like atoms. 18 stayed open at both ends of a hop with a barrier, and each took its easiest such hop. r²SCAN ran 12 of them for the host's own atom, and these are among those that it confirmed. So they aren't a fair sample of all its sites, and probably favour that atom over a guest. A guest starts from that atom's band. The potential also relaxed three bowed paths for it, and r²SCAN ran the lowest that went another way, if that was about as low. Other neighbours' hops, and the vacancy's way back round the guest, weren't tried.", "definitions": "The substitution energy is that of exchanging a host atom for the guest, with both elements as reservoirs. It and the binding count from any lower state to which the host relaxed once its atom was put back (host_settled_by_eV). A vacancy's formation energy is against its own element too. The binding is positive where the guest makes the vacancy cheaper to form. The barrier is the path's top over its start. The activation over the host's own atom is the guest's barrier, less that atom's on the same hop and less the binding. An element's reference is its crystal, relaxed in each functional: face-centred cubic Rh; face-centred cubic Ni (μB an atom: 0.7 in r²SCAN, 0.6 in PBEsol, 0.7 in RPBE); body-centred cubic W. A rate is (kT/h) exp(−barrier/kT), with that prefactor assumed, for a guest that is already at the start. It ignores the hop back, and so is no rate of diffusion. Neighbours lie within 0.45 Å of the sum of the two covalent radii. Charges and volumes are Bader's, and are null where the program warned of unstable basins at or beside the guest, and for Be, whose charges proved erratic. Moments are Hirshfeld's, and in a host that is otherwise no magnet a small one on the cell alone may be an artefact. atoms_near lists those within 3.6 Å of the guest, by their x, y and z from it in Å. band is at the one k-point, and gives each image's distance of the guest from its start in Å, and its energy in eV. Of the other bands, an unfinished one was usually stopped as too high, so its top is no saddle, and one to no well ends under 0.05 eV below its top. band's_warnings are the program's own codes. estimated_change_at_a_relaxed_volume_eV comes from the pressures and the bulk modulus, and isn't included in any value.", "lab_check": "This missed its check. In 14 cases in glasses of metals alone, changes between guests in the main method's mean activation over the host's own atom were set against those in measured activation energies of diffusion (Hahn et al., 1987; Dörner and Mehrer, 1991; Sharma et al., 1994; Faupel et al., 2003). They were off by a mean of 0.28 eV, or 99% of their measured size, and 3 of the 6 over 0.3 eV had the right sign. No barrier, binding, substitution energy or vacancy's energy was checked by itself.", "known_errors": "Sites differ, and one guest's barriers in one host scatter by a median 60% of their mean. A missed path leaves a barrier too high. Twice as many bowed paths from another seed moved 48 barriers by a mean of 0.000 eV (0.0% of their mean size). Going from the one k-point to the mesh moved 1309 barriers of voids and vacancies by a mean of 0.05 eV (5% of their mean size), and a 3×3×3 mesh then moved 16 voids' barriers by a mean of 0.02 eV (1% of their mean size). VASP's r²SCAN, on the same structures, differed from 23 barriers by a mean of 0.005 eV (0.5% of their mean size). The test of a top's order left 13 voids' barriers unchanged, 12 of them in metallic glasses. Three more, in trial cells of nitrides, gave no comparison, as the repeat found a lower start. No larger cell was tried.", "the_host": {"cells": "3 periodic cells with no surface, chosen from four or five for a low energy and no strong Bragg peak, though so small a cell can be partly ordered or demixed. Learned potentials quenched them from the melt (NEP89, under 1 GPa, at about 2 and 30 K/ps; PET-MAD-S 1.6 at about 60 K/ps). The learned PET-MAD-S 1.6 annealed each briefly and kept whichever of 520 or more local disturbances, swaps of unlike atoms among them, lowered it, and r²SCAN relaxed it to about zero stress. Such a glass can still settle further, and a deposited film can be more porous, less pure or crystalline.", "atoms_in_a_cell": {"Ni": 55, "W": 45}, "in_r²SCAN_without_spin": {"density_g_cm3": 14.75, "one_cell's_rough_bulk_modulus_GPa": 280, "states_at_the_Fermi_level_per_eV_and_atom": 0.85, "mean_Bader_charges_e": {"Ni": -0.38, "W": 0.46}}}, "over_the_hops": {"on_Ni_sites": {"substitution_energy_eV": {"count": 3, "mean": {"r²SCAN": -0.08, "PBEsol": 0.01, "RPBE": -0.05}, "r²SCAN's_range": [-0.37, 0.14], "r²SCAN's_standard_error": 0.15, "methods'_agreement_beyond_0.05_eV": {"on_each_member's_sign": {"agree": 2, "disagree": 0, "too_close_to_tell": 1}, "on_each_pair's_order": {"agree": 3, "disagree": 0}}}, "binding_to_the_vacancy_eV": {"count": 3, "mean": {"r²SCAN": 0.07, "PBEsol": 0.05, "RPBE": 0.06}, "r²SCAN's_range": [-0.03, 0.18], "r²SCAN's_standard_error": 0.06, "methods'_agreement_beyond_0.05_eV": {"on_each_member's_sign": {"agree": 1, "disagree": 0, "too_close_to_tell": 2}, "on_each_pair's_order": {"agree": 3, "disagree": 0}}}, "barrier_eV": {"count": 3, "mean": {"r²SCAN": 0.74, "PBEsol": 0.75, "RPBE": 0.7}, "r²SCAN's_range": [0.16, 1.85], "r²SCAN's_standard_error": 0.55, "methods'_agreement_beyond_0.05_eV": {"on_each_member's_sign": {"agree": 3, "disagree": 0}, "on_each_pair's_order": {"agree": 2, "disagree": 0, "too_close_to_tell": 1}}}, "activation_over_the_host's_own_atom_eV": {"count": 3, "mean": {"r²SCAN": -0.12, "PBEsol": -0.08, "RPBE": -0.09}, "r²SCAN's_range": [-0.26, 0.01], "r²SCAN's_standard_error": 0.08, "methods'_agreement_beyond_0.05_eV": {"on_each_member's_sign": {"agree": 2, "disagree": 0, "too_close_to_tell": 1}, "on_each_pair's_order": {"agree": 3, "disagree": 0}}}}, "on_W_sites": {"substitution_energy_eV": {"count": 1, "mean": {"r²SCAN": -0.05, "PBEsol": -0.06, "RPBE": -0.07}, "methods'_agreement_beyond_0.05_eV": {"on_each_member's_sign": {"agree": 1, "disagree": 0}}}, "binding_to_the_vacancy_eV": {"count": 1, "mean": {"r²SCAN": 0.12, "PBEsol": 0.06, "RPBE": 0.11}, "methods'_agreement_beyond_0.05_eV": {"on_each_member's_sign": {"agree": 1, "disagree": 0}}}, "barrier_eV": {"count": 1, "mean": {"r²SCAN": 0.58, "PBEsol": 0.61, "RPBE": 0.55}, "methods'_agreement_beyond_0.05_eV": {"on_each_member's_sign": {"agree": 1, "disagree": 0}}}, "activation_over_the_host's_own_atom_eV": {"count": 1, "mean": {"r²SCAN": -0.49, "PBEsol": -0.38, "RPBE": -0.47}, "methods'_agreement_beyond_0.05_eV": {"on_each_member's_sign": {"agree": 1, "disagree": 0}}}}}, "hops": [{"hop": 1, "cell": 2, "between_sites_of": "Ni", "barrier_eV": {"r²SCAN": 0.22, "PBEsol": 0.2, "RPBE": 0.15}, "end_over_start_eV": {"r²SCAN": -0.89, "PBEsol": -0.93, "RPBE": -0.9}, "substitution_energy_eV": {"r²SCAN": 0.0, "PBEsol": 0.07, "RPBE": 0.0}, "binding_to_the_vacancy_eV": {"r²SCAN": 0.18, "PBEsol": 0.13, "RPBE": 0.12}, "activation_over_the_host's_own_atom_eV": {"r²SCAN": -0.26, "PBEsol": -0.17, "RPBE": -0.2}, "barrier_of_the_host's_own_atom_eV": {"r²SCAN": 0.3, "PBEsol": 0.24, "RPBE": 0.23}, "vacancy's_formation_energy_with_no_guest_eV": {"r²SCAN": 2.0, "PBEsol": 2.16, "RPBE": 1.98}, "log10_of_the_hop's_rate_per_s": {"100 °C": {"r²SCAN": 9.9, "PBEsol": 10.2, "RPBE": 10.8, "spread": 0.9}, "400 °C": {"r²SCAN": 11.5, "PBEsol": 11.7, "RPBE": 12.0, "spread": 0.5}}, "in_r²SCAN": {"with_no_vacancy": {"distance_from_the_site_Å": 0.1, "neighbours": {"Ni": {"count": 5, "shortest_Å": 2.43, "mean_Å": 2.55}, "W": {"count": 7, "shortest_Å": 2.53, "mean_Å": 2.77}}, "charge_e": -0.8, "volume_Å³": 15.1, "moment_μB": 0.0}, "at_the_start": {"neighbours": {"Ni": {"count": 4, "shortest_Å": 2.42, "mean_Å": 2.56}, "W": {"count": 7, "shortest_Å": 2.56, "mean_Å": 2.75}}, "charge_e": -0.77, "volume_Å³": 16.0, "moment_μB": 0.0, "atoms_near": "Ni -2.31 -0.71 0.19; Ni 0.96 -2.21 0.66; Ni 1.54 -1.33 -1.53; W 0.56 2.44 0.54; W 2.02 0.15 1.58; W -1.72 1.58 -1.25; W -0.94 -1.71 -1.84; W 0.59 0.98 -2.44; Ni 2.50 0.97 -0.70; W -1.83 1.38 1.67; W -1.31 -2.91 0.64; Ni 0.35 1.22 3.01"}, "at_the_top": {"neighbours": {"Ni": {"count": 4, "shortest_Å": 2.4, "mean_Å": 2.59}, "W": {"count": 6, "shortest_Å": 2.5, "mean_Å": 2.71}}, "charge_e": -0.71, "volume_Å³": 16.6, "moment_μB": 0.0, "atoms_near": "Ni -2.28 -0.67 -0.40; W 2.35 0.23 0.83; Ni 1.27 -2.21 -0.06; W -1.68 1.59 1.18; W 0.91 2.46 -0.01; Ni 1.71 -0.81 -1.88; W -1.30 1.50 -1.79; Ni 0.65 1.17 2.39; W -0.73 -1.43 -2.35; W -1.04 -2.83 -0.03; Ni 2.97 1.24 -1.36; W 1.03 1.26 -3.10; W -2.93 -0.66 1.87"}, "moving_most_across_the_top": "the guest", "at_the_end": {"neighbours": {"Ni": {"count": 5, "shortest_Å": 2.52, "mean_Å": 2.63}, "W": {"count": 7, "shortest_Å": 2.58, "mean_Å": 2.8}}, "charge_e": -0.64, "volume_Å³": 16.1, "moment_μB": 0.0}, "jump_Å": 2.31, "neighbours_left_behind": 6, "other_atoms_that_moved_over_1_Å": [], "band": [[0.0, 0.0], [0.1, 0.06], [0.4, 0.08], [0.7, 0.1], [1.1, 0.03], [1.7, -0.29], [2.1, -0.75], [2.3, -0.9]], "moved_with_spin": false, "rise_in_the_cell's_pressure_from_start_to_top_GPa": 0.03, "estimated_change_at_a_relaxed_volume_eV": {"barrier": 0.0}}}, {"hop": 2, "cell": 2, "between_sites_of": "W", "barrier_eV": {"r²SCAN": 0.58, "PBEsol": 0.61, "RPBE": 0.55}, "end_over_start_eV": {"r²SCAN": 0.23, "PBEsol": 0.26, "RPBE": 0.22}, "substitution_energy_eV": {"r²SCAN": -0.05, "PBEsol": -0.06, "RPBE": -0.07}, "binding_to_the_vacancy_eV": {"r²SCAN": 0.12, "PBEsol": 0.06, "RPBE": 0.11}, "activation_over_the_host's_own_atom_eV": {"r²SCAN": -0.49, "PBEsol": -0.38, "RPBE": -0.47}, "barrier_of_the_host's_own_atom_eV": {"r²SCAN": 0.96, "PBEsol": 0.93, "RPBE": 0.91}, "vacancy's_formation_energy_with_no_guest_eV": {"r²SCAN": 1.84, "PBEsol": 1.93, "RPBE": 1.64}, "log10_of_the_hop's_rate_per_s": {"100 °C": {"r²SCAN": 5.0, "PBEsol": 4.7, "RPBE": 5.4, "spread": 0.7}, "400 °C": {"r²SCAN": 8.8, "PBEsol": 8.6, "RPBE": 9.0, "spread": 0.4}}, "in_r²SCAN": {"with_no_vacancy": {"distance_from_the_site_Å": 0.3, "neighbours": {"Ni": {"count": 4, "shortest_Å": 2.54, "mean_Å": 2.71}, "W": {"count": 9, "shortest_Å": 2.59, "mean_Å": 2.87}}, "charge_e": -0.69, "volume_Å³": 16.1, "moment_μB": 0.0}, "at_the_start": {"neighbours": {"Ni": {"count": 5, "shortest_Å": 2.53, "mean_Å": 2.7}, "W": {"count": 8, "shortest_Å": 2.63, "mean_Å": 2.97}}, "charge_e": -0.55, "volume_Å³": 17.2, "moment_μB": 0.0, "atoms_near": "Ni -1.54 -2.00 -0.24; Ni 0.36 2.58 0.17; W 2.44 0.99 0.14; Ni 0.83 1.49 -2.02; W 0.23 1.12 2.44; W -2.11 -0.07 1.70; Ni 1.72 -1.18 1.80; W 0.29 -1.81 -2.09; Ni -1.41 0.87 -2.47; W -2.98 0.04 -0.72; W -0.47 -1.98 2.39; Ni 2.50 -0.33 -2.07; W 0.65 -3.23 0.19; W 2.81 -1.97 -0.32"}, "at_the_top": {"neighbours": {"Ni": {"count": 5, "shortest_Å": 2.49, "mean_Å": 2.68}, "W": {"count": 6, "shortest_Å": 2.55, "mean_Å": 2.91}}, "charge_e": -0.46, "volume_Å³": 17.3, "moment_μB": 0.0, "atoms_near": "Ni 1.60 1.89 0.27; W -2.29 -0.99 -0.55; Ni 1.67 0.46 -1.89; Ni -0.71 -0.06 -2.52; W -1.39 -1.10 1.99; W 1.13 0.04 2.41; Ni -0.51 -2.68 -0.05; Ni -2.35 1.34 -1.26; W 3.03 -0.19 0.38; W 0.05 2.33 -2.06; Ni -2.75 1.01 1.11; Ni -1.08 1.25 2.85; Ni -1.30 3.04 0.05; W 1.20 -2.61 -1.91"}, "moving_most_across_the_top": "the guest", "at_the_end": {"neighbours": {"Ni": {"count": 8, "shortest_Å": 2.52, "mean_Å": 2.71}, "W": {"count": 4, "shortest_Å": 2.56, "mean_Å": 2.7}}, "charge_e": -0.51, "volume_Å³": 16.5, "moment_μB": 0.0}, "jump_Å": 2.03, "neighbours_left_behind": 7, "other_atoms_that_moved_over_1_Å": [], "band": [[0.0, 0.0], [0.2, 0.04], [0.6, 0.28], [0.9, 0.44], [1.3, 0.58], [1.8, 0.42], [2.0, 0.33]], "moved_with_spin": false, "rise_in_the_cell's_pressure_from_start_to_top_GPa": 0.31, "estimated_change_at_a_relaxed_volume_eV": {"barrier": 0.02}}}, {"hop": 3, "cell": 3, "between_sites_of": "Ni", "doubts": ["Some of these results are doubtful; see the notes after them."], "barrier_eV": {"r²SCAN": 1.85, "PBEsol": 1.93, "RPBE": 1.77}, "end_over_start_eV": {"r²SCAN": 1.83, "PBEsol": 1.94, "RPBE": 1.79}, "substitution_energy_eV": {"r²SCAN": -0.37, "PBEsol": -0.29, "RPBE": -0.29}, "binding_to_the_vacancy_eV": {"r²SCAN": -0.03, "PBEsol": -0.04, "RPBE": 0.0}, "activation_over_the_host's_own_atom_eV": {"r²SCAN": 0.01, "PBEsol": 0.05, "RPBE": 0.01}, "barrier_of_the_host's_own_atom_eV": {"r²SCAN": 1.86, "PBEsol": 1.93, "RPBE": 1.76}, "vacancy's_formation_energy_with_no_guest_eV": {"r²SCAN": 0.44, "PBEsol": 0.55, "RPBE": 0.38}, "log10_of_the_hop's_rate_per_s": {"100 °C": {"r²SCAN": -12.0, "PBEsol": -13.2, "RPBE": -11.0, "spread": 2.2}, "400 °C": {"r²SCAN": -0.7, "PBEsol": -1.3, "RPBE": -0.1, "spread": 1.2}}, "in_r²SCAN": {"with_no_vacancy": {"distance_from_the_site_Å": 0.0, "neighbours": {"Ni": {"count": 7, "shortest_Å": 2.45, "mean_Å": 2.65}, "W": {"count": 7, "shortest_Å": 2.64, "mean_Å": 2.86}}, "charge_e": -0.61, "volume_Å³": 15.4, "moment_μB": 0.0}, "at_the_start": {"neighbours": {"Ni": {"count": 5, "shortest_Å": 2.51, "mean_Å": 2.62}, "W": {"count": 7, "shortest_Å": 2.46, "mean_Å": 2.78}}, "charge_e": -0.72, "volume_Å³": 15.8, "moment_μB": 0.0, "atoms_near": "W 1.72 0.96 1.48; Ni -1.92 0.79 -1.41; Ni 1.18 -1.59 -1.60; Ni 2.35 0.40 -0.99; Ni 0.28 0.54 -2.52; W -2.23 -1.49 0.24; W 0.67 -2.57 0.64; W -2.30 0.83 1.30; W 0.76 2.43 -1.17; Ni -0.54 2.69 0.85; W -0.33 -1.18 2.62; W -1.23 -1.80 -2.18; Ni -0.44 1.36 2.83"}, "at_the_top": {"neighbours": {"Ni": {"count": 5, "shortest_Å": 2.45, "mean_Å": 2.66}, "W": {"count": 5, "shortest_Å": 2.41, "mean_Å": 2.76}}, "charge_e": -0.58, "volume_Å³": 17.0, "moment_μB": 0.0, "atoms_near": "W 0.41 2.18 0.96; Ni 1.07 0.95 -2.00; W -0.69 -2.40 -0.30; Ni 2.04 -1.55 -0.32; Ni -0.29 -1.06 -2.38; W -1.84 -0.82 1.75; Ni 0.21 0.38 2.65; Ni 2.37 0.29 1.76; W 1.17 -1.93 2.02; Ni -1.79 1.75 1.90; W 3.06 0.74 -0.55; W -0.49 2.93 -2.01"}, "moving_most_across_the_top": "the guest", "at_the_end": {"neighbours": {"Ni": {"count": 5, "shortest_Å": 2.42, "mean_Å": 2.58}, "W": {"count": 5, "shortest_Å": 2.44, "mean_Å": 2.68}}, "charge_e": -0.67, "volume_Å³": 16.7, "moment_μB": 0.0}, "jump_Å": 2.03, "neighbours_left_behind": 7, "other_atoms_that_moved_over_1_Å": [], "band": [[0.0, 0.0], [0.0, 0.08], [0.1, 0.15], [0.3, 0.35], [0.7, 0.91], [1.2, 1.67], [1.7, 1.92], [2.0, 1.85]], "moved_with_spin": false, "rise_in_the_cell's_pressure_from_start_to_top_GPa": 1.06, "estimated_change_at_a_relaxed_volume_eV": {"barrier": 0.01}}, "notes_on_the_results": {"doubts": ["The end lies under 0.05 eV below the top, on the band or in the single points, so the guest may fall straight back."]}}, {"hop": 4, "cell": 3, "between_sites_of": "Ni", "barrier_eV": {"r²SCAN": 0.16, "PBEsol": 0.13, "RPBE": 0.16}, "end_over_start_eV": {"r²SCAN": -1.35, "PBEsol": -1.44, "RPBE": -1.23}, "substitution_energy_eV": {"r²SCAN": 0.14, "PBEsol": 0.26, "RPBE": 0.14}, "binding_to_the_vacancy_eV": {"r²SCAN": 0.05, "PBEsol": 0.06, "RPBE": 0.06}, "activation_over_the_host's_own_atom_eV": {"r²SCAN": -0.11, "PBEsol": -0.12, "RPBE": -0.08}, "barrier_of_the_host's_own_atom_eV": {"r²SCAN": 0.22, "PBEsol": 0.19, "RPBE": 0.18}, "vacancy's_formation_energy_with_no_guest_eV": {"r²SCAN": 1.72, "PBEsol": 1.87, "RPBE": 1.65}, "log10_of_the_hop's_rate_per_s": {"100 °C": {"r²SCAN": 10.7, "PBEsol": 11.1, "RPBE": 10.7, "spread": 0.4}, "400 °C": {"r²SCAN": 11.9, "PBEsol": 12.2, "RPBE": 11.9, "spread": 0.3}}, "in_r²SCAN": {"with_no_vacancy": {"distance_from_the_site_Å": 0.0, "neighbours": {"Ni": {"count": 7, "shortest_Å": 2.39, "mean_Å": 2.57}, "W": {"count": 4, "shortest_Å": 2.41, "mean_Å": 2.58}}, "charge_e": -0.67, "volume_Å³": 14.7, "moment_μB": 0.0}, "at_the_start": {"neighbours": {"Ni": {"count": 6, "shortest_Å": 2.39, "mean_Å": 2.55}, "W": {"count": 4, "shortest_Å": 2.41, "mean_Å": 2.58}}, "charge_e": -0.64, "volume_Å³": 15.5, "moment_μB": 0.0, "atoms_near": "Ni -1.59 1.74 -0.40; W -0.27 -2.35 0.48; W 0.82 0.47 2.29; W 0.17 0.94 -2.31; Ni 1.47 -1.32 -1.56; Ni -1.92 -0.01 1.64; Ni 0.86 2.38 0.15; Ni 1.98 -1.58 0.79; Ni -2.43 -1.15 -0.30; W -1.16 -1.38 -2.32; Ni -0.66 -1.56 3.09; W -1.09 2.61 2.12"}, "at_the_top": {"neighbours": {"Ni": {"count": 5, "shortest_Å": 2.41, "mean_Å": 2.55}, "W": {"count": 5, "shortest_Å": 2.46, "mean_Å": 2.8}}, "charge_e": -0.59, "volume_Å³": 16.1, "moment_μB": 0.0, "atoms_near": "Ni 0.93 -1.64 -1.51; Ni 0.19 2.40 0.35; W -0.52 0.71 -2.30; W 0.17 0.27 2.46; Ni 1.49 -1.81 0.89; W -0.84 -2.27 0.67; Ni -2.06 1.51 -0.28; Ni -2.32 -0.11 1.66; W -1.73 -1.58 -2.12; Ni -3.06 -1.31 -0.16; W 2.25 0.22 -2.53; W 3.39 -0.82 -0.43"}, "moving_most_across_the_top": "the guest", "at_the_end": {"neighbours": {"Ni": {"count": 5, "shortest_Å": 2.47, "mean_Å": 2.59}, "W": {"count": 6, "shortest_Å": 2.54, "mean_Å": 2.68}}, "charge_e": -0.76, "volume_Å³": 15.8, "moment_μB": 0.0}, "jump_Å": 2.31, "neighbours_left_behind": 5, "other_atoms_that_moved_over_1_Å": [], "band": [[0.0, 0.0], [0.1, 0.04], [0.6], [1.3, -0.4], [1.9, -1.2], [2.3, -1.28], [2.3, -1.29]], "moved_with_spin": false, "rise_in_the_cell's_pressure_from_start_to_top_GPa": -0.19, "estimated_change_at_a_relaxed_volume_eV": {"barrier": 0.0}}}], "run_times": ["r²SCAN relaxations and elastic bands in our DFT code, for a hop into a vacancy, 4 runs (99 atoms): 25 to 39 s each on one H200.", "searches for lower electronic states, and single points in r²SCAN, PBEsol and RPBE, in our DFT code, 10 runs (99 to 100 atoms): 46 to 142 s each on one H200.", "a search for paths on the learned potential PET-MAD-S 1.6, 4 runs (99 atoms): 659 to 885 s each on 4 vCPUs (AMD EPYC).", "r²SCAN relaxations and elastic bands in our DFT code, for a hop into a vacancy, 4 runs (99 atoms): 396 to 818 s each on 16 vCPUs (AMD EPYC, Intel Xeon).", "r²SCAN relaxations in our DFT code, of a guest on the host's site, 4 runs (100 atoms): 155 to 228 s each on 8 vCPUs (AMD EPYC).", "searches for lower electronic states, and single points in r²SCAN, PBEsol and RPBE, in our DFT code, 4 runs (100 atoms): 1,102 to 1,515 s each on 16 vCPUs (AMD EPYC).", "r²SCAN relaxation of an element's crystal in our DFT code, 3 runs (1 atoms): 7 to 9 s each on 8 vCPUs (AMD EPYC).", "PBEsol relaxation of an element's crystal in our DFT code, 3 runs (1 atoms): 7 s each on 8 vCPUs (AMD EPYC).", "RPBE relaxation of an element's crystal in our DFT code, 3 runs (1 atoms): 8 to 9 s each on 8 vCPUs (AMD EPYC).", "searches for lower electronic states, and single points in r²SCAN, PBEsol and RPBE, in our DFT code (100 atoms): 49 s on one H100."]}